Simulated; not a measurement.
{"formula": "Nb2O3", "space_group": "C2/c", "property": "Seebeck coefficient against doping and temperature", "of": {"carriers": "electrons"}, "method": {"name": "Boltzmann equation at a constant relaxation time, on r²SCAN's bands with spin–orbit coupling", "program": "The DFT code and BoltzTraP2 26.3.1", "known_error": "In our tests on six undoped semimetals at 300 K, it had the wrong sign in four, and missed the measured coefficients by 9 to 177 μV/K. In later tests with the DFT code on ScAs and WSi₂, whose bands overlap by over 1 eV, it had the right signs, and missed their small coefficients by up to 7 μV/K. Our only test on a doped crystal whose bands overlap by over 0.1 eV in r²SCAN was Cu₃SbSe₄, which is really a semiconductor, and there it missed measured coefficients by up to 340 μV/K."}, "notes": ["BoltzTraP2 interpolated the bands from 619 k-points that symmetry leaves distinct, and misses further points near the edges by about 4 meV.", "Each mass is that of one parabolic band with as many electrons and the same conductivity or Seebeck coefficient. Those are of the electrons alone, and count the undoped crystal's own among them.", "The values without an axis are for grains of all orientations side by side. In so low a symmetry the axes are the conductivity's principal ones, which are found anew at each doping and temperature.", "While one sign of carrier conducts, the coefficient depends on how the relaxation time changes with energy, and not on its length. The second set of values has scattering in proportion to the density of states, which in doped crystals missed measurements by more, nearly always falling short, and sometimes had the wrong sign. Among undoped semimetals it had the measured sign in CoSi, NbP, NbAs, TaAs and ScAs, but on r²SCAN's bands not in Fe₂VAl.", "Doping only moves the Fermi level in the static crystal's bands, which is crude at 10²¹ per cm³. Phonon drag and polarons are left out, and whether the crystal can be so doped or so heated isn't calculated."], "caution": "Some of these results are doubtful; see the notes after them.", "values": {"net_doping_per_cm3": [1e+18, 1e+19, 1e+20, 1e+21], "seebeck_coefficient_microvolt_per_K": {"300 K": [2, 2, 2, 2], "600 K": [0, 0, 0, -3], "900 K": [-1, -1, -2, -6]}, "seebeck_coefficient_with_scattering_by_density_of_states_microvolt_per_K": {"300 K": [-9, -9, -9, -16], "600 K": [-27, -27, -27, -31], "900 K": [-40, -40, -40, -40]}, "seebeck_coefficient_by_axis_microvolt_per_K": {"best conducting": {"300 K": [-12, -12, -11, -10], "600 K": [-24, -24, -24, -24], "900 K": [-32, -32, -33, -34]}, "second": {"300 K": [45, 45, 46, 8], "600 K": [75, 75, 76, 13], "900 K": [93, 94, 95, 105]}, "third": {"300 K": [4, 4, 4, 55], "600 K": [9, 9, 10, 86], "900 K": [15, 15, 15, 18]}}, "conductivity_over_relaxation_time_1e18_per_ohm_m_s": {"300 K": [75, 75, 75, 74], "600 K": [75, 75, 75, 75], "900 K": [76, 76, 77, 77]}, "conductivity_over_relaxation_time_by_axis_1e18_per_ohm_m_s": {"best conducting": {"300 K": [150, 150, 150, 160], "600 K": [150, 150, 150, 160], "900 K": [150, 150, 150, 160]}, "second": {"300 K": [43, 43, 42, 34], "600 K": [43, 43, 42, 34], "900 K": [44, 44, 43, 34]}, "third": {"300 K": [36, 36, 36, 30], "600 K": [35, 35, 35, 32], "900 K": [34, 34, 34, 33]}}, "undoped_seebeck_coefficient_microvolt_per_K": {"300 K": 2, "600 K": 0, "900 K": -1}, "undoped_seebeck_coefficient_with_scattering_by_density_of_states_microvolt_per_K": {"300 K": -9, "600 K": -27, "900 K": -40}, "undoped_seebeck_coefficient_by_axis_microvolt_per_K": {"best conducting": {"300 K": -12, "600 K": -24, "900 K": -32}, "second": {"300 K": 45, "600 K": 75, "900 K": 93}, "third": {"300 K": 4, "600 K": 9, "900 K": 15}}, "undoped_conductivity_over_relaxation_time_1e18_per_ohm_m_s": {"300 K": 75, "600 K": 75, "900 K": 76}, "undoped_conductivity_over_relaxation_time_by_axis_1e18_per_ohm_m_s": {"best conducting": {"300 K": 150, "600 K": 150, "900 K": 150}, "second": {"300 K": 43, "600 K": 43, "900 K": 44}, "third": {"300 K": 36, "600 K": 35, "900 K": 34}}, "undoped_carriers_of_each_sign_per_cm3": {"300 K": 1.1e+21, "600 K": 1.2e+21, "900 K": 1.4e+21}, "fermi_level_above_the_conduction_band_bottom_eV": {"300 K": [0.16, 0.16, 0.17, 0.22], "600 K": [0.17, 0.17, 0.17, 0.22], "900 K": [0.18, 0.18, 0.18, 0.23]}, "conductivity_mass_in_electron_masses": {"300 K": [0.67, 0.68, 0.69, 0.79], "600 K": [0.76, 0.76, 0.77, 0.86], "900 K": [0.87, 0.87, 0.88, 0.96]}, "seebeck_mass_in_electron_masses": {"300 K": [1.3, 1.3, 1.3, 1.2], "600 K": [1.3, 1.3, 1.3, 1.2], "900 K": [1.3, 1.3, 1.3, 1.2]}, "highest_power_factor_over_relaxation_time_1e10_W_per_m_K2_s": {"600 K": 0.065, "900 K": 0.29}, "doping_at_that_power_factor_per_cm3": {"600 K": 1e+21, "900 K": 1e+21}, "seebeck_coefficient_at_that_power_factor_microvolt_per_K": {"600 K": -3, "900 K": -6}, "overlap_of_these_bands_eV": 0.33}, "structure": {"cell": {"a": 9.343, "b": 5.236, "c": 5.179, "beta": 116.91}, "sites": [["Nb", "8f", 0.0833, 0.2096, 0.032], ["O", "4e", 0, 0.4497, 0.25], ["O", "8f", 0.1802, 0.1351, 0.74]], "relaxed_in": "r²SCAN", "starting_structure": "a calculated one from the Alexandria database"}, "ground_state": {"method": "r²SCAN", "program": "dft", "energy_above_hull_meV_per_atom": 39, "magnetic_order": "none"}, "notes_on_the_results": {"notes": ["The undoped crystal's own electrons and holes change the coefficient by 10 μV/K or more up to 10²¹ per cm³ at 300 K, up to 10²¹ at 600 K and up to 10²¹ at 900 K, and the second set's often at heavier doping and lower temperature too. Those values, of which some even have their sign reversed, hang on the overlap, and on giving electrons and holes the same relaxation time. r²SCAN can close a real gap. HSE06 gives these bands no gap.", "The bands have an overlap of 0.33 eV, against an overlap of 0.34 eV without spin–orbit coupling. A narrow gap or an overlap can change much with the method, and these results with it.", "Within 0.3 eV of their bottom, the conduction bands have minima at a point near k = (0.12, 0.33, 0) (2 valleys). Here k is in the reciprocal axes of the conventional cell. Valleys with a barrier of under 15 meV between them count as one.", "If the real crystal has a gap, even HSE06 may leave it too narrow or closed, since the structure was relaxed without one, which can move the bonds that set it.", "The undoped values hang on the overlap, and the coefficient above all on the assumption that electrons and holes have the same relaxation time. At 300 K the two sets disagree even in its sign, so the bands alone don't settle it.", "The highest power factor is sought among the dopings of 10¹⁷ to 10²¹ per cm³ that give the coefficient the carriers' own sign, and leave the Fermi level within 0.5 eV of the overlap. At 600 and 900 K it is still rising at one of those limits. At 300 K there is no such doping. At 600 and 900 K its coefficient is under 100 μV/K in size, so the carriers' own conduction of heat would leave a poor thermoelectric.", "The remaining notes are on the crystal's structure and ground state.", "The crystal lies 39 meV per atom above another structure of this formula, one built by analogy with a form of TiNb₃O₆, in space group R-3."]}, "run_times": {"this_property": ["r²SCAN+SOC single point with band energies, 3 runs (10 atoms, 448 k-points): from 22 s (bands at 95 k-points) to 42 s (bands at 263 k-points) on 16 vCPUs, summing to 99 s.", "BoltzTraP2, band interpolation and Boltzmann transport (10 atoms, 6 bands, 619 irreducible k-points): 9 s on 4 vCPUs (AMD EPYC).", "BoltzTraP2, band interpolation and search for valleys (10 atoms, 6 bands, 619 irreducible k-points): 6 s on 4 vCPUs (AMD EPYC).", "Together these used 27 vCPU-minutes."]}}